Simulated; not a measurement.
{"formula": "LaY3Au4", "space_group": "R-3m", "property": "optical response and colour of a metal", "method": {"name": "r²SCAN", "program": "dft", "known_error": "In our tests on 21 metals, its reflectance near 633 nm missed the measured one by 4 percentage points in the median, but by 19 to 28 in copper, TiN and AuAl₂, and in an earlier test by 38 in VN."}, "notes": ["The spectrum is that of independent particles, without local fields or spin–orbit coupling. The free electrons' damping isn't calculated, but taken as 0.1 eV. The transitions between bands are smeared by 0.1 eV, and their lifetimes, which would smooth peaks and dips, are left out.", "A reflectance is a flat surface's at normal incidence, and the colour is that of its mirror reflection in daylight. They and ε are means over polarisations. The film is free-standing and has that mean ε, and the sunlight is AM1.5G. The sphere is far smaller than the wavelength, and a value for a range is a mean over photon energy.", "r²SCAN puts the filled d bands of Au too high, so any transitions from them begin too low, in a true metal by some tenths of an eV. r²SCAN misplaces the f levels of La, so the transitions from or to them are unreliable.", "The lowest plasmon is taken as the first energy at which ε₁ rises through zero with an ε₂ under 2, or under 5 if that zero is sharp. The strongest peak of energy loss can lie far higher. Over 8 eV ε₁ often grazes zero, so the plasmon can be many eV wide, and another zero could have counted. Its energy hasn't been tested against measurement."], "structure": {"cell": {"a": 5.087, "c": 25.834}, "sites": [["La", "3a", 0, 0, 0], ["Y", "3b", 0, 0, 0.5], ["Y", "6c", 0, 0, 0.2475], ["Au", "6c", 0, 0, 0.1275], ["Au", "6c", 0, 0, 0.3846]], "relaxed_in": "r²SCAN", "starting_structure": "a calculated one from the Alexandria database"}, "values": {"unscreened_plasma_energy_of_free_electrons_eV": 4.17, "least_unscreened_plasma_energy_over_polarisations_eV": 4.1, "polarisation_of_plasmon_and_onset": "none, as they are those of the mean ε", "lowest_plasmon_eV": 12.01, "interband_onset_eV": null, "reflectance_percent": {"450 nm": 48, "550 nm": 46, "633 nm": 53, "650 nm": 54}, "permittivity_at_633_nm": {"ε1": -4.1, "ε2": 9.7}, "interband_ε2": {"0.5 eV": 75, "0.75 eV": 48, "1 eV": 34, "1.25 eV": 16, "1.5 eV": 10, "2 eV": 9.3, "3 eV": 4.9, "5 eV": 7.3}, "plasmonic_quality_−ε1/ε2_at_633_nm": 0.43, "colour_CIELAB": {"L*": 74, "a*": 3, "b*": 1, "C*": 4}, "sunlight_absorbed_by_an_opaque_piece_percent": 38, "daylight_through_a_10_nm_film_percent": 41, "width_of_hyperbolic_range_eV": 0.0, "absorption_of_a_small_sphere_in_water_um2_per_um3": {"400 to 700 nm": 31, "700 to 1350 nm": 6.8}, "mean_interband_ε2_from_800_to_2500_nm": 33}, "ground_state": {"method": "r²SCAN", "program": "dft", "energy_above_hull_meV_per_atom": 59, "magnetic_order": "none"}, "notes_on_the_results": {"notes": ["The free electrons' plasma energy is 4.17 eV (4.1 across c and 4.3 along c). The mean ε₁ first rises through zero at 3.04 eV, but with an ε₂ of 4.9 that is too damped to count as a plasmon. With such a loss a zero counts only if its width is under a fifth of its energy, and this one's width is 0.95 eV. The lowest zero that is sharp, or has little loss, is the plasmon at 12.01 eV.", "Up to 8 eV, the mean ε₂ of the transitions between bands has a local peak of 9.3 at 4.7 eV. It is already over 1 at 0.3 eV, the lowest energy that is looked at, so no onset is given. A clear window, in which it stays under 1 just above the plasmon, is looked for only where the plasmon lies under 5 eV.", "At 633 nm, depending on the polarisation, it reflects 53% across c and 51% along c, a contrast of 3 points by the unrounded values.", "Between 0.5 and 5 eV, a small sphere of it in water absorbs with its most prominent peak at 2.88 eV, where its cross-section for each volume is 51 μm² per μm³ and ε is −1.5 + 5.2i for the polarisation that absorbs most. The sphere's plasmon needs ε₁ near −3.5 and a small ε₂.", "From 4.73 eV to 5.29 eV, ε₁ is negative for one polarisation and positive for another, and that is the widest of several such stretches. But to count as hyperbolic it has to be larger in size than ε₂ in both, and no such range is 0.05 eV wide. Within that stretch it comes nearest at 4.79 eV, where ε is 0.81 + 8.5i across c and −1.0 + 9.3i along c."]}, "run_times": {"this_property": ["r²SCAN single point with independent-particle optics (8 atoms, 392 k-points, 143 bands, k·p interpolation between the k-points): 1.9 min on 4 vCPUs (AMD EPYC)."]}}